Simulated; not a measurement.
{"formula": "ZrPtAgIn", "space_group": "F-43m", "property": "Bader charges", "method": {"name": "r²SCAN, with Bader's analysis of the density", "program": "our DFT code", "known_error": "In our tests on over 100 crystals, our DFT code's and VASP's mean charges of an element differed by 0.01 e in the median, and by about 0.3 e at most, in perchlorates, where our DFT code's match a calculation with all the electrons."}, "notes": ["A Bader charge is not an oxidation state: in a salt it's usually smaller, and in an alloy it also counts how the atoms share the space.", "Our own script averages the atoms' charges, and gives any maximum of the density on a bond between two like atoms of a non-metal or metalloid to those atoms.", "Electrons between the atoms, as in an electride, count as an atom's unless the density has a maximum there.", "The values leave out spin–orbit coupling."], "structure": {"cell": {"a": 6.664}, "sites": [["Zr", "4a", 0, 0, 0], ["Pt", "4c", 0.25, 0.25, 0.25], ["Ag", "4d", 0.75, 0.75, 0.75], ["In", "4b", 0.5, 0.5, 0.5]], "relaxed_in": "r²SCAN", "starting_structure": "a calculated one from the Alexandria database"}, "values": {"mean_charges_e": {"Zr": 1.69, "Pt": -1.6, "Ag": -0.48, "In": 0.39}, "mean_basin_volumes_Å3": {"Zr": 13.8, "Pt": 24.2, "Ag": 18.5, "In": 17.4}}, "ground_state": {"method": "r²SCAN", "program": "our DFT code", "energy_above_hull_meV_per_atom": 90, "magnetic_order": "none"}, "run_times": {"this_property": ["Our DFT code, r²SCAN single point with Bader charges (4 atoms, 14×14×14 k-mesh): 11 s on 4 vCPUs (Intel Xeon)."]}}